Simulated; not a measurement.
{"formula": "KTl2I3", "space_group": "Immm", "property": "band gap", "method": {"name": "HSE06, without phonons or spin–orbit coupling, but for the values that name the coupling", "program": "dft", "known_error": "In our tests on ten halides of Tl or Pb, HSE06 without spin–orbit coupling missed the measured gap by 0.3 eV on average, either way."}, "notes": ["HSE06's band edges were sought on its k-mesh, at points where the ground state's bands lie at or near their edges, and where its own levels pointed to a narrower gap. So a place that symmetry doesn't fix is usually taken from those bands, and is only rough.", "The change that spin–orbit coupling makes to the gap is from HSE06 made self-consistent with it.", "In our tests on five halides of Tl or Pb, HSE06's gap with the coupling was 0.4 to 1.0 eV narrower than the measured one.", "Coordinates of k are in the reciprocal axes of the conventional cell."], "structure": {"cell": {"a": 4.922, "b": 6.966, "c": 14.838}, "sites": [["K", "2a", 0, 0, 0], ["Tl", "4i", 0, 0, 0.3333], ["I", "2d", 0.5, 0, 0.5], ["I", "4j", 0.5, 0, 0.1659]], "relaxed_in": "r²SCAN+rVV10", "starting_structure": "a calculated one from the Alexandria database"}, "values": {"band_gap_eV": 3.29, "gap_type": "indirect", "valence_top_at": "near k = (0, 0.56, 0)", "conduction_bottom_at": "zone-boundary point k = (0, 0.5, 0.5)", "least_direct_gap_eV": 3.38, "least_direct_gap_at": "near k = (0, 0.55, 0.16)", "band_gap_with_spin_orbit_eV": 2.87, "gap_type_with_spin_orbit": "direct, or nearly so", "least_direct_gap_with_spin_orbit_eV": 2.87}, "ground_state": {"method": "r²SCAN+rVV10", "program": "dft", "energy_above_hull_meV_per_atom": 15, "band_gap_eV": 2.93, "band_gap_with_spin_orbit_eV": 2.52, "magnetic_order": "none"}, "notes_on_the_results": {"notes": ["At their nearest, the two edges' k-points lie 0.22 Å⁻¹ apart."]}, "run_times": {"this_property": ["HSE06 single point with band energies, 2 runs (6 atoms): 7 s (16 k-points, bands at 3 k-points) and 13 s (48 k-points, bands at 4 k-points) on 16 vCPUs (AMD EPYC).", "HSE06+SOC single point with band energies (6 atoms, 16 k-points, bands at 3 k-points): 31 s on 16 vCPUs (AMD EPYC).", "Together these used 14 vCPU-minutes."]}}